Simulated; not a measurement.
{"formula": "Ra2ThS4", "space_group": "Pbam", "property": "refractive index and optical absorption", "method": {"name": "r²SCAN+rVV10 by independent particles, moved to HSE06's gap, without excitons, local fields, phonons or spin–orbit coupling", "program": "dft", "known_error": "In our tests on 54 crystals with direct gaps over 1.2 eV, it missed the refractive index measured below the gap by 3% on average, while Abbe numbers were about a quarter too high, and absorption near the edge was often only half the measured."}, "notes": ["The onsets share the error of HSE06's gap. In our tests on 150 semiconductors to which it gave 1 to 4 eV, HSE06 missed the measured gap by 0.3 eV on average, and was up to about 1 eV too narrow in ionic ones.", "The remaining notes are on the crystal's structure and ground state.", "Nearly all the compounds of Ra from which the hull is built are copies of like elements' compounds, so a missing competing phase is likelier than usual.", "The gap in r²SCAN+rVV10 is typically 20 to 30% too narrow, by our tests."], "structure": {"cell": {"a": 7.933, "b": 12.807, "c": 4.419}, "sites": [["Ra", "4g", 0.0762, 0.3199, 0], ["Th", "2b", 0, 0, 0.5], ["S", "4g", 0.2146, 0.0504, 0], ["S", "4h", 0.135, 0.8038, 0.5]], "relaxed_in": "r²SCAN+rVV10", "starting_structure": "a guess, made by putting other elements into another crystal's structure, with its cell estimated from like compounds, by learned potentials and a fit to DFT's volumes"}, "values": {"refractive_index_at_long_wavelengths": 2.21, "electronic_permittivity": 4.9, "refractive_index_at_589_nm": 2.31, "refractive_index_at_589_nm_by_polarisation": {"along a": 2.3, "along b": 2.29, "along c": 2.35}, "birefringence_at_long_wavelengths": 0.047, "birefringence_at_589_nm": 0.059, "abbe_number": 17, "onset_of_direct_absorption_at_1_per_μm_eV": 3.85, "onset_above_band_gap_eV": 0.38, "onset_of_direct_absorption_at_10_per_μm_eV": 4.2, "direct_absorption_at_589_nm_per_μm": 0, "efficiency_of_an_ideal_solar_cell_0.5_μm_thick_by_direct_absorption_percent": 0.4}, "ground_state": {"method": "r²SCAN+rVV10", "program": "dft", "energy_above_hull_meV_per_atom": 13, "magnetic_order": "none"}, "notes_on_the_results": {"notes": ["Every transition is moved up by 0.57 eV, which makes the least direct gap 3.47 eV, as in HSE06. That is also its band gap.", "The transition across r²SCAN+rVV10's least direct gap, at Γ, is weak: its Kane energy 2|p|²/m is 0.09 eV, as a mean over polarisations (0.00 along a, 0.26 along b and 0.00 along c). The first transition at that point whose mean Kane energy is 1 eV or more lies 0.52 eV higher.", "Direct absorption that is under 1 per μm, but can still matter in a thick piece, begins at the least direct gap of 3.47 eV.", "Some polarisation reaches 1 per μm at 3.81 eV, and at 4.02 eV all of them do, a spread of 0.22 eV. By axis, it is first reached at 3.81 eV along a, 4.02 eV along b and 3.84 eV along c.", "Up to 10 eV, the mean ε₂, smoothed by 0.1 eV, has peaks of 8.4 at 5.2 eV and 7.1 at 7.9 eV."]}, "run_times": {"this_property": ["HSE06 single point with band energies (14 atoms, 30 k-points, bands at 8 k-points): 33 s on 32 vCPUs (Intel Xeon).", "r²SCAN+rVV10 single point with independent-particle optics, 2 runs (14 atoms, 40 k-points): 74 s (1 k-point for the optics, 77 empty bands) and 18 min (122 empty bands, k·p interpolation between the k-points) on 4 vCPUs (Intel Xeon).", "Together these used 96 vCPU-minutes."]}}